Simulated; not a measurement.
{"formula": "MnSn2S4", "space_group": "Cmmm", "property": "magnetic ground state among collinear orders", "method": {"name": "r²SCAN", "program": "dft", "known_error": "On metals of V to Ni other than oxides and halides in our tests, it told rightly whether a magnet has a net moment or is an antiferromagnet in 82 of 96, made strong magnets' net moments 14% too large on average, and gave moments to 13 of 22 that have no magnetic order. Its competing phases and elements may have used any of our builds. Put on one zero, their energies agreed within 0.13 meV per atom in nine of ten, but about one magnetic run in fifty ended in another state."}, "notes": ["The moments are spins alone, and a site's is that within a sphere whose radius is about 0.4 of its atom's shortest bond.", "The values with spin–orbit coupling rest on a further run, with no atom moved and the spins started along c. All the others leave it out.", "Plain r²SCAN's moments in the antiferromagnetic metals that we tested were about right where the measured ones are large, but 1 to 2 μB too high where those are about 2 μB or less. Plain r²SCAN also gives moments, small or large, to many metals that have no magnetic order.", "Without a U, r²SCAN can turn an insulating sulfide or selenide with moments into a metal, as r²SCAN did GaV₄S₈ in our tests, though most such metals had no gap in HSE06 either."], "caution": "Some of these results are doubtful; see the notes after them.", "values": {"magnetic_order": "antiferromagnetic", "kind_of_order_is_decided_in_this_method": true, "net_moment_μB_per_formula_unit": 0.0, "site_moments_μB": {"Mn": [4.19, -4.19]}, "with_spin_orbit": {"sizes_of_spin_moments_μB": {"Mn": 4.18}}, "without_it_on_the_same_k_points": {"sizes_of_spin_moments_μB": {"Mn": 4.18}}, "list_of_orders": [{"order": "spins opposed in all of the Mn–Mn pairs at 3.71 Å and half at 6.70 Å", "energy_meV_per_magnetic_atom": -2.7}, {"order": "parallel spins", "energy_meV_per_magnetic_atom": 0}, {"order": "the ground state's order (spins opposed in all of the Mn–Mn pairs at 3.71 Å and none at 6.70 Å)", "energy_meV_per_magnetic_atom": 1.6}, {"order": "spins opposed in all of the Mn–Mn pairs at 3.71 Å and all at 6.70 Å", "energy_meV_per_magnetic_atom": 11.3}]}, "structure": {"cell": {"a": 7.906, "b": 10.501, "c": 3.793}, "sites": [["Mn", "2a", 0, 0, 0], ["Sn", "4f", 0.25, 0.25, 0.5], ["S", "4h", 0.218, 0, 0.5], ["S", "4i", 0, 0.2473, 0]], "relaxed_in": "r²SCAN", "starting_structure": "a calculated one from the Alexandria database"}, "ground_state": {"method": "r²SCAN", "program": "dft", "energy_above_hull_meV_per_atom": 125}, "notes_on_the_results": {"notes": ["By their coarse meshes of k-points, the list's energies can be several meV off.", "Spins are opposed in all of the Mn–Mn pairs at 3.79 Å. The spins form alternating (001) layers, 3.8 Å apart.", "This is the lowest state found from nine collinear starts. The list's distances and energies, per Mn, are from rougher runs with fewer k-points, on the structure relaxed from parallel spins. With the two compared states relaxed and with the full k-points, this state lies 4.5 meV per Mn below parallel spins. The order that is lowest in the list ends 3.8 meV per Mn above this one. The list leaves out further states, from +14.2 up."]}}